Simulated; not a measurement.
{"formula": "WSb2O6", "space_group": "P-1", "property": "electric field gradients and quadrupole couplings", "method": {"name": "r²SCAN", "program": "dft", "known_error": "In our tests on 74 crystals, 83 quadrupole couplings of various elements lay typically 10% from the measured ones, and within 25% four times in five, though small ones can be far off."}, "notes": ["The gradients are for atoms at rest. Vzz is the tensor's principal value of largest size. A coupling is the size of eQVzz/h, for the isotope's tabulated quadrupole moment Q (Stone, IAEA, INDC(NDS)-0833, 2021). A site's number counts its element's sites in the structure's order.", "Spin–orbit coupling is left out, which can move the gradients at and beside W and Sb. In our tests it moved some heavy elements' by next to nothing, and Bi's in Bi₂Se₃ by over half.", "We haven't compared a gradient at W1 and W2 with measurement, so the known error doesn't cover it.", "The remaining notes are on the crystal's structure and ground state.", "The gap in r²SCAN is typically 20 to 30% too narrow, by our tests."], "caution": "Some of these results are doubtful; see the notes after them.", "structure": {"cell": {"a": 7.471, "b": 7.501, "c": 10.252, "alpha": 70.81, "beta": 71.17, "gamma": 83.31}, "sites": [["W", "2i", 0.2277, 0.2714, 0.0107], ["W", "2i", 0.2681, 0.7734, -0.0002], ["Sb", "2i", 0.0683, 0.1255, 0.671], ["Sb", "2i", 0.1279, 0.5683, 0.6682], ["Sb", "2i", 0.3787, 0.9235, 0.3335], ["Sb", "2i", 0.425, 0.374, 0.3319], ["O", "2i", 0.0246, 0.7439, 0.9432], ["O", "2i", 0.0895, 0.7337, 0.1866], ["O", "2i", 0.1241, 0.8023, 0.434], ["O", "2i", 0.1942, 0.3774, 0.5635], ["O", "2i", 0.2424, 0.0895, 0.1852], ["O", "2i", 0.2504, 0.4747, 0.0599], ["O", "2i", 0.2453, 0.0253, 0.9435], ["O", "2i", 0.2659, 0.4031, 0.813], ["O", "2i", 0.3079, 0.1173, 0.4354], ["O", "2i", 0.3833, 0.69, 0.5626], ["O", "2i", 0.4011, 0.7576, 0.8147], ["O", "2i", 0.4749, 0.7541, 0.0577]], "relaxed_in": "r²SCAN", "starting_structure": "a calculated one from the Materials Cloud three-dimensional crystals database, as copied in the data set Massive Atomic Diversity"}, "values": {"sites": {"W1": {"Vzz_1e21_V_per_m2": -26.6, "asymmetry": 0.9}, "W2": {"Vzz_1e21_V_per_m2": -27.1, "asymmetry": 0.17}, "Sb1": {"Vzz_1e21_V_per_m2": -37.4, "asymmetry": 0.35, "Vzz_axis": "at 46° to its shortest bond (to O)", "isotope": "121Sb", "quadrupole_coupling_size_MHz": 491, "highest_NQR_line_MHz": 144}, "Sb2": {"Vzz_1e21_V_per_m2": -37.1, "asymmetry": 0.36, "Vzz_axis": "at 44° to its shortest bond (to O)", "isotope": "121Sb", "quadrupole_coupling_size_MHz": 487, "highest_NQR_line_MHz": 143}, "Sb3": {"Vzz_1e21_V_per_m2": -37.7, "asymmetry": 0.41, "Vzz_axis": "at 46° to its shortest bond (to O)", "isotope": "121Sb", "quadrupole_coupling_size_MHz": 495, "highest_NQR_line_MHz": 144}, "Sb4": {"Vzz_1e21_V_per_m2": -37.6, "asymmetry": 0.4, "Vzz_axis": "at 45° to its shortest bond (to O)", "isotope": "121Sb", "quadrupole_coupling_size_MHz": 494, "highest_NQR_line_MHz": 144}, "O1": {"Vzz_1e21_V_per_m2": 2.72, "asymmetry": 0.33, "isotope": "17O", "quadrupole_coupling_size_MHz": 1.68, "highest_NQR_line_MHz": 0.495}, "O2": {"Vzz_1e21_V_per_m2": 6.82, "asymmetry": 0.15, "isotope": "17O", "quadrupole_coupling_size_MHz": 4.22, "highest_NQR_line_MHz": 1.26}, "O3": {"Vzz_1e21_V_per_m2": -8.46, "asymmetry": 0.85, "isotope": "17O", "quadrupole_coupling_size_MHz": 5.24, "highest_NQR_line_MHz": 1.42}, "O4": {"Vzz_1e21_V_per_m2": -8.59, "asymmetry": 0.78, "isotope": "17O", "quadrupole_coupling_size_MHz": 5.32, "highest_NQR_line_MHz": 1.46}, "O5": {"Vzz_1e21_V_per_m2": 5.26, "asymmetry": 0.55, "isotope": "17O", "quadrupole_coupling_size_MHz": 3.26, "highest_NQR_line_MHz": 0.928}, "O6": {"Vzz_1e21_V_per_m2": 3.09, "asymmetry": 0.36, "isotope": "17O", "quadrupole_coupling_size_MHz": 1.91, "highest_NQR_line_MHz": 0.561}, "O7": {"Vzz_1e21_V_per_m2": 3.23, "asymmetry": 0.3, "isotope": "17O", "quadrupole_coupling_size_MHz": 2.0, "highest_NQR_line_MHz": 0.589}, "O8": {"Vzz_1e21_V_per_m2": 6.86, "asymmetry": 0.34, "isotope": "17O", "quadrupole_coupling_size_MHz": 4.25, "highest_NQR_line_MHz": 1.25}, "O9": {"Vzz_1e21_V_per_m2": -8.52, "asymmetry": 0.84, "isotope": "17O", "quadrupole_coupling_size_MHz": 5.27, "highest_NQR_line_MHz": 1.43}, "O10": {"Vzz_1e21_V_per_m2": -8.62, "asymmetry": 0.74, "isotope": "17O", "quadrupole_coupling_size_MHz": 5.33, "highest_NQR_line_MHz": 1.47}, "O11": {"Vzz_1e21_V_per_m2": 5.54, "asymmetry": 0.53, "isotope": "17O", "quadrupole_coupling_size_MHz": 3.43, "highest_NQR_line_MHz": 0.98}, "O12": {"Vzz_1e21_V_per_m2": 3.41, "asymmetry": 0.4, "isotope": "17O", "quadrupole_coupling_size_MHz": 2.11, "highest_NQR_line_MHz": 0.615}}}, "ground_state": {"method": "r²SCAN", "program": "dft", "energy_above_hull_meV_per_atom": 0, "magnetic_order": "none"}, "notes_on_the_results": {"notes": ["By Löwdin's projections, Sb1's p orbital along the axis of Vzz holds 0.82 electrons, and the two across it 0.50 each on average; Sb3's p orbital along the axis of Vzz holds 0.81 electrons, and the two across it 0.51 each on average; Sb4's p orbital along the axis of Vzz holds 0.81 electrons, and the two across it 0.50 each on average. These counts move charge from anions to cations, so they compare only between sites with like neighbours, and to about 0.03 electron. In our tests such counts followed large changes of a gradient, but not always those of about 10%.", "Where the asymmetry is near 1, Vzz's sign and axis say little."]}, "run_times": {"this_property": ["r²SCAN single point with electric field gradients (36 atoms, 84 k-points): 19 s on 16 vCPUs (AMD EPYC).", "r²SCAN single point (36 atoms, 84 k-points): 39 s on 16 vCPUs (AMD EPYC).", "Together these used 15 vCPU-minutes."]}}